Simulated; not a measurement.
{"formula": "YTi6Sn4", "space_group": "R-3m", "property": "a calculation that gave no result", "of": {"calculation": "magnetocrystalline anisotropy", "settings": {"functional": "r2SCAN", "self-consistent": false}}, "method": {"name": "magnetocrystalline anisotropy, for the crystal as relaxed in r²SCAN", "program": "dft"}, "notes": ["The remaining notes are on the crystal's structure and ground state.", "r²SCAN can give a metal moments that are too large, or that the real one lacks, and can choose the wrong order."], "structure": {"cell": {"a": 5.808, "c": 22.867}, "sites": [["Y", "3a", 0, 0, 0], ["Ti", "18h", 0.161, 0.839, 0.4379], ["Sn", "6c", 0, 0, 0.1288], ["Sn", "6c", 0, 0, 0.332]], "relaxed_in": "r²SCAN", "starting_structure": "a calculated one from the Open Quantum Materials Database"}, "ground_state": {"method": "r²SCAN", "program": "dft", "energy_above_hull_meV_per_atom": 0, "magnetic_order": "ferromagnetic"}, "notes_on_the_results": {"notes": ["The anisotropy is not settled, since the spins' response to spin–orbit coupling could not be solved."]}, "run_times": {"this_calculation": ["r²SCAN single point with force-theorem magnetic anisotropy, stopped by an error (11 atoms, 196 k-points, spin-polarised): 38 s on 16 vCPUs (AMD EPYC)."]}}